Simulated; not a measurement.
{"formula": "YAgP2S6", "space_group": "P-31c", "property": "Seebeck coefficient against doping and temperature", "of": {"carriers": "electrons"}, "method": {"name": "Boltzmann equation at a constant relaxation time, on HSE06's bands with spin–orbit coupling, as our own script fitted them to its levels and r²SCAN's", "program": "The DFT code and BoltzTraP2 26.3.1", "known_error": "In our only tests with gaps over 1 eV in r²SCAN, on three oxides and TiCoSb, whose gaps reach 2.2 eV, it fell short of all 14 measured coefficients, typically by a third. Our checks add no k-points between the lines that a note describes, so a value can occasionally be off by several times what they show, above all where many bands cross near an edge, as in a supercell."}, "notes": ["Each mass is that of one parabolic band with as many electrons and the same conductivity or Seebeck coefficient.", "While one sign of carrier conducts, the coefficient depends on how the relaxation time changes with energy, and not on its length. The second set of values has scattering in proportion to the density of states, which in doped crystals missed measurements by more, nearly always falling short, and sometimes had the wrong sign.", "The highest power factor is sought among the dopings of 10¹⁷ to 10²¹ per cm³ that give the coefficient the carriers' own sign, and leave the Fermi level within 0.5 eV of the gap.", "Doping only moves the Fermi level in the static crystal's bands, which is crude at 10²¹ per cm³. Phonon drag and polarons are left out, and whether the crystal can be so doped or so heated isn't calculated.", "The remaining notes are on the crystal's structure and ground state.", "r²SCAN+rVV10 puts Cu's and Ag's filled d levels too high, so such a compound's gap is typically 0.6 to 1.1 eV too narrow, and can close."], "caution": "Some of these results are doubtful; see the notes after them.", "values": {"net_doping_per_cm3": [1e+18, 1e+19, 1e+20, 1e+21], "seebeck_coefficient_microvolt_per_K": {"300 K": [-659, -461, -262, -73], "600 K": [-714, -516, -317, -120], "900 K": [-742, -544, -345, -144]}, "seebeck_coefficient_with_scattering_by_density_of_states_microvolt_per_K": {"300 K": [-655, -457, -258, -69], "600 K": [-708, -510, -311, -113], "900 K": [-734, -536, -337, -134]}, "seebeck_coefficient_by_axis_microvolt_per_K": {"a": {"300 K": [-660, -461, -262, -73], "600 K": [-714, -516, -317, -120], "900 K": [-742, -544, -345, -144]}, "c": {"300 K": [-643, -444, -248, -69], "600 K": [-704, -505, -307, -110], "900 K": [-734, -536, -337, -138]}}, "conductivity_over_relaxation_time_1e18_per_ohm_m_s": {"300 K": [0.022, 0.22, 2.2, 22], "600 K": [0.022, 0.22, 2.2, 21], "900 K": [0.021, 0.21, 2.1, 20]}, "conductivity_over_relaxation_time_by_axis_1e18_per_ohm_m_s": {"a": {"300 K": [0.032, 0.32, 3.3, 33], "600 K": [0.032, 0.32, 3.2, 32], "900 K": [0.031, 0.31, 3.1, 30]}, "c": {"300 K": [0.00094, 0.0094, 0.092, 0.84], "600 K": [0.00085, 0.0085, 0.084, 0.78], "900 K": [0.00078, 0.0078, 0.077, 0.71]}}, "fermi_level_above_the_conduction_band_bottom_eV": {"300 K": [-0.14, -0.08, -0.02, 0.1], "600 K": [-0.32, -0.2, -0.08, 0.09], "900 K": [-0.52, -0.34, -0.16, 0.07]}, "conductivity_mass_in_electron_masses": {"300 K": [1.3, 1.3, 1.3, 1.3], "600 K": [1.3, 1.3, 1.3, 1.3], "900 K": [1.3, 1.3, 1.4, 1.4]}, "seebeck_mass_in_electron_masses": {"300 K": [3.6, 3.6, 3.5, 2.5], "600 K": [2.8, 2.8, 2.7, 2.2], "900 K": [2.3, 2.3, 2.3, 1.9]}, "highest_power_factor_over_relaxation_time_1e10_W_per_m_K2_s": {"300 K": 19, "600 K": 34, "900 K": 44}, "doping_at_that_power_factor_per_cm3": {"300 K": 3e+20, "600 K": 5e+20, "900 K": 7e+20}, "seebeck_coefficient_at_that_power_factor_microvolt_per_K": {"300 K": -168, "600 K": -174, "900 K": -181}, "gap_of_these_bands_eV": 3.12}, "structure": {"cell": {"a": 6.312, "c": 13.005}, "sites": [["Ag", "2c", "1/3", "2/3", 0.25], ["Y", "2a", 0, 0, 0.25], ["P", "4f", "1/3", "2/3", 0.664], ["S", "12i", 0.0289, 0.3555, 0.6193]], "relaxed_in": "r²SCAN+rVV10", "starting_structure": "a guess, made by putting other elements into another crystal's structure, and relaxing or resizing it with learned potentials"}, "ground_state": {"method": "r²SCAN+rVV10", "program": "dft", "energy_above_hull_meV_per_atom": 3, "magnetic_order": "none"}, "notes_on_the_results": {"notes": ["The bands are r²SCAN's, corrected by a fit to HSE06's own levels at 34 k-points. Near the edges the fit misses a point that is left out of it by about 2 meV, on average.", "The bands have a gap of 3.12 eV, against a gap of 2.43 eV in r²SCAN with spin–orbit coupling.", "The sums count the calculated bands' states within 1.2 eV of the band edges, with BoltzTraP2's limit on the Fermi function's argument (fd._FD_XMAX) set to 60. For the second set, our script finds the mean squared velocity at each energy in bins of 0.005 meV, on up to eight randomly shifted k-meshes.", "BoltzTraP2 interpolated the bands from 174 k-points that symmetry leaves distinct, and misses further points near the edges by about 2 meV. The crystal's lattice planes lie up to 13.0 Å apart, so each k-point near a band edge was put on a line of 12 across the zone, at right angles to those planes. As a check, the sums were repeated with lines of half as many, and with a Fourier series that is smoother from one line to the next, each time with other random shifts. That changes the given tables of Seebeck coefficients and conductivities by 4% or less, with a coefficient's size taken as at least 86 μV/K and at most 500.", "The values without an axis are for grains of all orientations side by side. It can conduct under 5% as well along c as it does at best, so the coefficient there is of little use."]}, "run_times": {"this_property": ["r²SCAN single point, 2 runs (20 atoms): 8 s (32 k-points) and 15 s (108 k-points) on 4 vCPUs (AMD EPYC).", "r²SCAN single point with band energies, 2 runs (20 atoms, 32 k-points): 9 s (bands at 32 k-points) and 9 s (bands at 29 k-points) on 16 vCPUs (AMD EPYC).", "r²SCAN single point with band energies (20 atoms, 32 k-points, bands at 11 k-points): 14 s on 4 vCPUs (AMD EPYC).", "r²SCAN+SOC single point with band energies, 5 runs (20 atoms, 32 k-points): from 9 s (bands at 4 k-points) to 47 s (bands at 47 k-points) on 16 vCPUs (AMD EPYC), summing to 2.1 min.", "Gaussian-process model of a hybrid's correction to the bands, 3 runs: 1 to 2 s each on 4 vCPUs (Intel Xeon), summing to 4 s.", "HSE06+SOC single point with band energies, 3 runs (20 atoms, 12 k-points, light settings): from 88 s (bands at 9 k-points) to 4.5 min (bands at 12 k-points) on 32 vCPUs, summing to 7.5 min.", "r²SCAN+SOC single point with band energies, 2 runs (20 atoms, 32 k-points, bands at 51 k-points): 56 to 60 s each on 16 vCPUs (Intel Xeon).", "BoltzTraP2, band interpolation and Boltzmann transport, 3 runs (20 atoms, 16 bands): from 15 s (90 irreducible k-points) to 19 s (174 irreducible k-points) on 4 vCPUs (AMD EPYC), summing to 51 s.", "Together these used 5.3 vCPU-hours."]}}